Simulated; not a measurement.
{"formula": "MoC", "space_group": "P6_3/mmc", "property": "relaxed structure and ground state", "method": {"name": "LDA", "program": "dft", "in_general": "The crystal is relaxed with density functional theory in a plane-wave PAW code, using LDA, the local density approximation, with spin. DFT starts from a learned potential's guess (PET-MAD or PET-OMat) where that lies near the starting structure, and from the starting structure too where the guess goes far. A few collinear magnetic orders are tried wherever a moment survives, and the relaxation keeps the starting symmetry unless such an order lowers it. All this is at 0 K, for perfectly ordered crystals, without zero-point energy, spin–orbit coupling, a Hubbard U or long-range dispersion forces.", "caveats": ["Its PAW files were made for PBE, and in tests two programs' LDA formation energies typically differed by 0.01 eV per atom, and by 0.02 in oxides."]}, "structure": {"cell": {"a": 2.963, "c": 10.618}, "sites": [["Mo", "4f", "1/3", "2/3", 0.6203], ["C", "2a", 0, 0, 0], ["C", "2c", "1/3", "2/3", 0.25]], "relaxed_in": "LDA", "starting_structure": "a calculated one from the Materials Project", "before_relaxation": {"space_group": "P6_3/mmc", "cell": {"a": 2.993, "c": 10.93}, "sites": [["Mo", "4f", "1/3", "2/3", 0.6212], ["C", "2a", 0, 0, 0], ["C", "2c", "1/3", "2/3", 0.25]]}}, "values": {"volume_Å3_per_atom": 10.09, "density_g_per_cm3": 8.88, "formation_energy_eV_per_atom": -0.01, "band_gap_eV": 0.0, "magnetic_order": "none"}, "notes_on_the_results": {"notes": ["Relaxed MoC: space group P6_3/mmc, 8 atoms in the primitive cell, 10.09 Å³ per atom, 8.88 g/cm³", "Neighbours: Mo has 6 C (3 at 2.13 and 3 at 2.20 Å) and 10 Mo (1 at 2.75, 6 at 2.96 and 3 at 3.07 Å) [MoC₆ octahedron, angles 85 to 94°]. C1 has 6 Mo at 2.13 Å. C2 has 6 Mo at 2.20 Å.", "DFT ends in this structure both from the starting structure and from a learned potential's guess.", "Formation energy: −0.010 eV per atom, from bcc Mo (space group Im-3m) and graphite (space group P6_3/mmc).", "Magnetism: no moments. No lower state came from starting with parallel spins.", "Band gap (LDA): none, so it is a metal. The density of states at the Fermi level, averaged over about 0.1 eV, is 0.64 per eV per atom."]}, "run_times": {"this_calculation": ["The learned potential PET-MAD, first guess at the structure, which DFT may not use (8 atoms): 12 s on 4 vCPUs (AMD EPYC).", "LDA single point, 6 runs (8 atoms): from 3 s (192 k-points, spin-polarised) to 4 s (576 k-points, spin-polarised, light settings) on 4 vCPUs (AMD EPYC), summing to 21 s.", "LDA relaxation, 4 runs (8 atoms): from 4 s (588 k-points, 4 steps) to 7 s (1,445 k-points, 7 steps) on 4 vCPUs (AMD EPYC), summing to 22 s.", "LDA single point with band energies (8 atoms, 676 k-points, bands at 226 k-points): 6 s on 4 vCPUs (AMD EPYC).", "Together these used 4.1 vCPU-minutes."]}}